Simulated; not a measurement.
{"formula": "MgPdSi2", "space_group": "P2_1/m", "property": "Bader charges", "method": {"name": "r²SCAN, with Bader's analysis of the density", "program": "our DFT code", "known_error": "In our tests on over 100 crystals, our DFT code's and VASP's mean charges of an element differed by 0.01 e in the median, and by about 0.3 e at most, in perchlorates, where our DFT code's match a calculation with all the electrons."}, "notes": ["Sites are numbered by element in the order of the structure's list, and are given only where an element's atoms differ by 0.05 e or more.", "A Bader charge is not an oxidation state: in a salt it's usually smaller, and in an alloy it also counts how the atoms share the space.", "Our own script averages the atoms' charges, and gives any maximum of the density on a bond between two like atoms of a non-metal or metalloid to those atoms.", "Electrons between the atoms, as in an electride, count as an atom's unless the density has a maximum there."], "structure": {"cell": {"a": 3.814, "b": 3.69, "c": 9.406, "beta": 96.35}, "sites": [["Mg", "2e", 0.1575, 0.25, 0.2127], ["Pd", "2e", 0.3, 0.25, 0.6767], ["Si", "2e", 0.4055, 0.25, 0.932], ["Si", "2e", 0.7509, 0.25, 0.5022]], "relaxed_in": "r²SCAN", "starting_structure": "a calculated one from the Alexandria database"}, "values": {"mean_charges_e": {"Mg": 1.63, "Pd": -1.38, "Si": -0.12}, "charges_of_unlike_sites_e": {"Si1": -0.53, "Si2": 0.28}, "mean_basin_volumes_Å3": {"Mg": 6.3, "Pd": 22.9, "Si": 18.3}}, "ground_state": {"method": "r²SCAN", "program": "our DFT code", "energy_above_hull_meV_per_atom": 111, "magnetic_order": "none"}, "run_times": {"this_property": ["Our DFT code, r²SCAN single point with Bader charges (8 atoms, 720 k-points): 11 s on 16 vCPUs (AMD EPYC)."]}}